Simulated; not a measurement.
{"formula": "CuGa2AsS2", "space_group": "I-4m2", "property": "point defect", "of": {"defect": "interstitial H"}, "method": {"name": "HSE06 supercell at one k-point, with the atoms held where r²SCAN left them after a search in PBEsol, and corrected for its size", "program": "VASP 6.6.1, with our DFT code for the band gap and the permittivities, our DFT code for the step to the valence-band top, and pydefect 0.10.1 for the correction", "known_error": "Hydrogen's levels were 0.09 eV from measured ones on average in eight semiconductors. Any check of this hybrid's levels against measurement, here or in the notes, used r²SCAN's step from the supercell's highest filled level to the valence-band top. None was repeated with the hybrid's own step, which is used here. That step is calculated in our DFT code, and is taken to be the same in VASP."}, "notes": ["Only its likeliest places were calculated, so a lower one may have been missed. Only the nearest neighbours are listed, so longer bonds may be left out.", "The remaining notes are on the crystal's structure and ground state.", "r²SCAN puts Cu's and Ag's filled d levels too high, so such a compound's gap is typically 0.6 to 1.1 eV too narrow, and can close."], "caution": "Some of these results are doubtful; see the notes after them.", "structure": {"cell": {"a": 3.841, "c": 16.24}, "sites": [["Cu", "2a", 0, 0, 0], ["Ga", "4e", 0, 0, 0.3393], ["As", "2c", 0, 0.5, 0.25], ["S", "4f", 0, 0.5, 0.5782]], "relaxed_in": "r²SCAN", "starting_structure": "a calculated one, made by putting other elements into a structure from the Materials Project or the Crystallography Open Database and relaxing it with the learned potential PET-OMat"}, "values": {"host_band_gap_eV": 1.16, "stable_charges": [1, -1], "further_charges_may_be_stable": true, "transition_levels": [{"charges": "+1/-1", "above_valence_band_eV": 1.06, "below_conduction_band_eV": 0.1}]}, "ground_state": {"method": "r²SCAN", "program": "our DFT code", "energy_above_hull_meV_per_atom": 39, "magnetic_order": "none"}, "notes_on_the_results": {"notes": ["Charges from +1 to −1 were calculated, in a supercell of 54 atoms whose images lie 11.5 Å apart. There, at one mean-value k-point, away from Γ, VASP relaxed twelve defect structures with PBEsol, and then, with r²SCAN, the best at each charge that the defect held. A relaxation stops, often at its first step in the second functional, once it is predicted to gain under 4 meV more in the first or 8 meV in the second, and that gain is counted. One that runs out of steps may have up to 50 meV left. The size correction (after Kumagai and Oba) uses a static permittivity of 9.9 to 11.4 by axis, from our DFT code's perturbation theory with r²SCAN. That functional gives this crystal a direct gap of only 0.40 eV, so the permittivity is a rough one, from a coarse k-mesh that avoids the points of high symmetry.", "VASP then ran HSE06 on three of the defect's structures and on the perfect cell, with the atoms held. Those are the states that were stable in r²SCAN or might become so, and the hybrid hasn't tested any other charge. The valence-band top is the perfect cell's highest level, moved by HSE06's own step from its k-point to the true top, and the gap of 1.2 eV is HSE06's by our DFT code. The step from the perfect cell's highest filled level to the valence-band top is 0.13 eV, by two HSE06 runs in our DFT code on r²SCAN's structures: the perfect supercell at its one k-point, and the crystal's own cell on a k-mesh. Having only one k-point shifts that level, usually downwards through the exact exchange, and counting the step from it cancels that error.", "As the Fermi level rises through the gap, the defect's charge goes from +1 to −1. (+1/−1) lies 1.06 eV above the valence-band top and 0.10 eV below the conduction-band bottom. It takes more than one electron at once, but there the charge 0 lies 0.09 eV higher by a hydrogen-like estimate, so near that a negative U isn't shown.", "Counting from the valence-band top, the study from r²SCAN's energies, in the same gap, has (+1/−1) at 1.02 eV.", "At a charge of +1, it has 1 S at 1.39 Å, and one Cu atom has moved 0.7 Å away from it. At a charge of −1, it has 2 Ga at 1.77 Å.", "The level (+1/−1) lies so near the conduction-band bottom that the charge −1 may not be stable."]}, "run_times": {"this_property": ["Our DFT code, r²SCAN single point (6 atoms, 72 k-points): 6 s on 4 vCPUs (AMD EPYC).", "Our DFT code, HSE06 single point (6 atoms, 147 k-points): 26 s on 16 vCPUs (AMD EPYC).", "Our DFT code, r²SCAN single point with band energies (6 atoms, 144 k-points, bands at 4 k-points): 7 s on 4 vCPUs (AMD EPYC).", "Our DFT code, r²SCAN DFPT permittivity and Born charges with their ground state (6 atoms, 64 k-points): 2.8 min on 4 vCPUs (AMD EPYC).", "Our DFT code, r²SCAN DFPT Γ-point phonons with their ground state (6 atoms, 64 k-points): 12 min on 4 vCPUs (AMD EPYC).", "pydefect, finite-size charge corrections, 14 runs: 2 to 3 s each on 4 vCPUs (AMD EPYC), summing to 30 s.", "Our DFT code, HSE06 single point of the perfect supercell for the step to the valence-band top (54 atoms, 1 k-point): 12 s on 16 vCPUs (Intel Xeon).", "Our DFT code, HSE06 single point with band edges for the step to the valence-band top (6 atoms, 147 k-points): 10 s on 16 vCPUs (Intel Xeon).", "Its runs, timed or not, include those on the perfect crystal, and the semilocal search for the defect's structures."]}}